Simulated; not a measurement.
{"formula": "KBi2CuS4", "space_group": "Cmc2_1", "property": "doping limits", "method": {"name": "r²SCAN supercells of the charged native defects, at one k-point, corrected for their size, and set against HSE06's band edges", "program": "VASP 6.6.1, with our DFT code for the band edges and the permittivity, and pydefect 0.10.1 for the correction", "known_error": "Where two crystals' limits differed by 0.75 eV or more, the one with the lower value had reached the higher measured carrier density in 26 of 26 p-type pairs, mostly against three oxides, and 36 of 47 n-type ones, and in wide gaps the limits can be too hopeful by 0.7 eV or more."}, "notes": ["A limit is the Fermi level at which the first of these native defects costs nothing, and says nothing of whether a dopant dissolves or is shallow.", "The remaining notes are on the crystal's structure and ground state.", "The ground state's two gaps alone don't show whether spin–orbit coupling has inverted the bands.", "r²SCAN puts Cu's and Ag's filled d levels too high, so such a compound's gap is typically 0.6 to 1.1 eV too narrow, and can close.", "With spin–orbit coupling a gap in r²SCAN is usually too narrow, unless the bands are inverted, so it needn't be nearer the real one than the gap without."], "values": {"host_band_gap_eV": 1.5, "p_type_limit_above_valence_band_eV": 0.58, "n_type_limit_below_conduction_band_eV": 0.38, "growth_for_these_limits": "the best for each doping", "are_only_lower_bounds": true}, "structure": {"cell": {"a": 4.022, "b": 13.821, "c": 14.33}, "sites": [["K", "4a", 0, 0.1112, 0], ["Bi", "4a", 0, 0.3493, 0.2098], ["Bi", "4a", 0, 0.3817, 0.827], ["Cu", "4a", 0, 0.1486, 0.5262], ["S", "4a", 0, 0.0158, 0.78], ["S", "4a", 0, 0.2546, 0.373], ["S", "4a", 0, 0.2671, 0.6431], ["S", "4a", 0, 0.4289, 0.0065]], "relaxed_in": "r²SCAN", "starting_structure": "a measured one from the Crystallography Open Database"}, "ground_state": {"method": "r²SCAN", "program": "our DFT code", "energy_above_hull_meV_per_atom": 1, "magnetic_order": "none"}, "notes_on_the_results": {"notes": ["The limits are from vacancies of K, Bi, Cu and S; interstitial K, Bi, Cu and S; the antisites S on K, S on Cu, S on Bi, K on S, Cu on S, Bi on K, Bi on Cu, K on Bi, Cu on Bi and Bi on S. Of the sites of S, only three were calculated. Net charges are in brackets, with any spin. With its electrons paired, each is taken at its usual charges, or, if it has none, at growing charges of both signs, up to one that is too great for it, and beyond 4 only as far as its ions' full charges lead. Unpaired electrons are tried where one of those states has a level for them. A listed state needn't be the defect's stable one anywhere in the gap, and at a high charge may include carriers that the host traps beside it. The supercell has 80 atoms, and its images lie 12.2 Å apart. There, at one mean-value k-point, away from Γ, VASP relaxed 119 defect structures with PBEsol, and then, with r²SCAN, each defect's best at each charge that it held. A relaxation stops, often at its first step in the second functional, once it is predicted to gain under 4 meV more in the first or 8 meV in the second, and that gain is counted. One that runs out of steps may have up to 50 meV left. The size correction (after Kumagai and Oba) uses a static permittivity of 30 to over 200 by axis.", "Aligned by the mean electrostatic potential, HSE06's valence-band top lies 0.61 eV below r²SCAN's, and its conduction-band bottom 0.01 eV above r²SCAN's, whose gap is 0.87 eV with the supercell's settings. These values leave out spin–orbit coupling, which narrows the ground state's gap by 0.58 eV. The chemical potentials are bounded by the crystal's competing phases, calculated in our DFT code with r²SCAN at 0 K. Any lower form of its own formula is ignored.", "p-type limit: 0.58 eV, counted from the valence-band top into the gap. With the Fermi level there, Bi on K (2+) costs nothing. This is in the growth that favours p-type doping most, with chemical potentials, counted from the elements at 0 K, of −2.32 eV for K, −0.17 eV for Bi, −0.03 eV for Cu and −0.62 eV for S, in equilibrium with solid BiCuS₂ from the Materials Project, solid KBiS₂ from the Materials Project, solid Cu₃S₂ (structure by analogy) and solid K₂Bi₈S₁₃ (structure by analogy). The limit depends on how stable solid Cu₃S₂ and solid K₂Bi₈S₁₃ really are, for which only a predicted structure was used.", "In that growth, with the Fermi level at the valence-band top, the formation energies, in the order in which the donors would pin it, are −1.17 eV for Bi on K (2+), −0.46 eV for the S vacancy (2+), −0.43 eV for interstitial Bi (3+), −0.32 eV for Cu on S (3+), −0.16 eV for Bi on Cu (2+), −0.07 eV for interstitial Cu (+), 0.45 eV for K on S (3+), 0.34 eV for Bi on K (+, spin 1/2), 1.00 eV for interstitial Bi (2+, spin 1/2), 1.91 eV for S on Cu (3+), 0.70 eV for interstitial K (+), 1.55 eV for K on S (2+, spin 1/2), 1.78 eV for S on Cu (2+, spin 1/2), 1.21 eV for Bi on Cu (+, spin 1/2), 1.34 eV for Cu on S (+), 1.42 eV for S on K (+), 2.05 eV for K on S (+), 2.56 eV for S on Cu (+) and 3.38 eV for S on Bi (+). Where a defect costs more at a greater charge, by these energies it never takes that charge with the Fermi level in the gap. For Cu on S (2+) there is only a rough estimate from PBEsol, by which it would pin the Fermi level later. Bi on K (2+) has 5 S at 2.58 to 3.14 Å and 3 Cu at 3.53 to 4.05 Å, where K had 7 S at 3.23 to 3.42 Å and 3 Cu at 3.61 to 3.90 Å (of which 2 S are now 3.87 Å away), and lies 0.7 Å off the site.", "n-type limit: 0.38 eV, counted from the conduction-band bottom into the gap. With the Fermi level there, the Cu vacancy (−) costs nothing. This is in the growth that favours n-type doping most, with chemical potentials, counted from the elements at 0 K, of −2.29 eV for K, −0.11 eV for Bi, 0.00 eV for Cu and −0.67 eV for S, in equilibrium with elemental Cu, solid BiCuS₂ from the Materials Project, solid KBiS₂ from the Materials Project and solid Cu₃S₂ (structure by analogy).", "In that growth, with the Fermi level at the conduction-band bottom, the formation energies, in the order in which the acceptors would pin it, are −0.38 eV for the Cu vacancy (−), −0.60 eV for Cu on Bi (2−), −0.73 eV for the Bi vacancy (3−), −0.42 eV for K on Bi (2−), −0.05 eV for the K vacancy (−), 0.17 eV for Cu on Bi (−, spin 1/2), 0.63 eV for S on K (3−), 1.04 eV for the S vacancy (3−, spin 1/2), 0.70 eV for the Bi vacancy (2−, spin 1/2), 1.23 eV for Cu on S (3−), 0.83 eV for interstitial S (2−), 1.22 eV for the S vacancy (2−), 1.47 eV for Cu on S (2−, spin 1/2), 0.98 eV for Bi on S (−), 2.08 eV for S on K (2−, spin 1/2), 3.16 eV for K on S (3−), 1.54 eV for S on K (−), 1.54 eV for the S vacancy (−, spin 1/2), 3.10 eV for K on S (2−, spin 1/2), 1.81 eV for Cu on S (−) and 3.23 eV for K on S (−). Where a defect costs more at a greater charge, by these energies it never takes that charge with the Fermi level in the gap. Around the Cu vacancy (−), its 4 nearest S (at first 2.30 to 2.64 Å away) move about 0.1 Å outwards.", "Interstitial K (2+), interstitial Cu (2+), interstitial Bi (5+), interstitial Bi (4+), S on K (3+), S on K (2+), Bi on K (4+), Bi on K (3+), Bi on Cu (4+), Bi on Cu (3+) and K on Bi (−) are left out, since each doesn't hold that charge here, and takes electrons from the valence band or from distant atoms. Whether a defect holds a charge was tested only in PBEsol or r²SCAN, so a state that is left out might be held with the Fermi level between r²SCAN's band edge and HSE06's. The p-type limit lies beyond r²SCAN's own band edge, so such a state could pin the Fermi level sooner. Cu on K wasn't calculated, being neutral at the ions' usual charges. But such an added ion may take another charge, so a limit may be too hopeful. A hole or an electron in a wide orbital that is made of a band's own states is taken to move with that band's edge from r²SCAN to HSE06. The formation energies above include that change, which is 1.23 eV for S on Cu (3+), 1.23 eV for S on Cu (+), 0.61 eV for S on Cu (2+, spin 1/2), 1.23 eV for S on Bi (+), 0.61 eV for the Bi vacancy (2−, spin 1/2) and 0.61 eV for S on K (2−, spin 1/2)."]}, "run_times": {"this_property": ["Our DFT code, r²SCAN single point (16 atoms, 24 k-points): 19 s on 4 vCPUs (AMD EPYC).", "Our DFT code, HSE06 single point (16 atoms, 40 k-points): 87 s on 32 vCPUs (AMD EPYC).", "Our DFT code, r²SCAN single point with band energies (16 atoms, 54 k-points, bands at 4 k-points): 24 s on 4 vCPUs (AMD EPYC).", "Our DFT code, r²SCAN DFPT Γ-point phonons, permittivity and Born charges with their ground state (16 atoms, 80 k-points, 363-point k-mesh for the density and further k-points of its own for the field's response): 12 s on one H100 GPU.", "Our DFT code, r²SCAN DFPT Γ-point phonons with their ground state (16 atoms, 240 k-points): 2.5 min on 16 vCPUs (AMD EPYC).", "pydefect, finite-size charge corrections, 160 runs: 2 to 4 s each on 4 vCPUs, summing to 8.5 min.", "Its runs, timed or not, include those on the perfect crystal, and any on an element, but not those behind its hull of competing phases."]}}